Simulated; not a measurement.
{"formula": "K4V2O5Se2", "space_group": "C2/m", "property": "relaxed structure and formation energy", "method": {"name": "r²SCAN", "program": "dft", "known_error": "On oxides and halides in our tests, it missed measured formation enthalpies by 0.07 eV per atom and volumes by 1% on average. Its competing phases and elements may have used any of our builds. Put on one zero, their energies agreed within 0.13 meV per atom in nine of ten, but about one magnetic run in fifty ended in another state."}, "notes": ["A learned potential took the relaxation's first steps, and DFT finished it. No distortion of lower symmetry was looked for, except any that an order of spins or orbitals brings, so the crystal may be unstable against one.", "The hull is built from a list of measured and predicted phases of these elements, in the same method. Most of those were relaxed by a learned potential and then loosely by DFT, which in a few left the potential's cell as it was.", "In our tests the cohesive energies of 22 transition metals missed by 0.4 eV per atom on average, and a compound carries its elements' errors in proportion.", "A label such as K1 counts that element's sites, in the structure's order.", "The formation energy is relative to bcc K, bcc V, O₂ molecules and trigonal Se.", "Our list of phases has no other structure of this formula, so none was compared.", "The gap in r²SCAN is typically 20 to 30% too narrow, by our tests."], "values": {"formation_energy_eV_per_atom": -2.109, "energy_above_hull_meV_per_atom": 12, "cohesive_energy_eV_per_atom": 4.57, "band_gap_eV": 1.55, "gap_is_direct": false, "least_direct_gap_eV": 1.69, "density_g_per_cm3": 2.88, "volume_Å3_per_atom": 22.02, "magnetic_order": "none", "dimensions_of_bonding": 3, "is_polar": false, "nearest_neighbours_Å": {"V–O": 1.66, "V–Se": 2.3, "K–O": 2.69}, "neighbours": {"K1": "6 O (4 at 3.01 and 2 at 3.09 Å) and 2 Se at 3.26 Å [KO₆Se₂ hexagonal bipyramid]", "K2": "4 O at 2.69 Å and 2 Se at 3.24 Å [KO₄Se₂ octahedron, angles 79 to 101°]", "K3": "4 O (2 at 2.86 and 2 at 2.98 Å), 3 Se (2 at 3.37 and 1 at 3.64 Å) and 1 V at 3.44 Å [1 more Se at 4.24 Å]", "V": "3 O (2 at 1.66 and 1 at 1.80 Å) and 1 Se at 2.30 Å [VO₃Se tetrahedron]", "O1": "2 V at 1.80 Å (180° apart) and 2 K at 3.09 Å", "O2": "1 V at 1.66 Å and 4 K at 2.69 to 3.01 Å", "Se": "1 V at 2.30 Å and 5 K at 3.24 to 3.64 Å"}, "shortest_distances_of_other_pairs_Å": {"V–V": 3.6, "K–K": 3.78}, "lowest_mixture_of_other_formulas": [{"formula": "K3V3O8", "space_group": "P-3m1", "share_of_atoms": 0.431, "formation_energy_eV_per_atom": -2.553, "structure_is_from": "the Materials Project"}, {"formula": "K3VO3Se", "space_group": "P2_1/m", "share_of_atoms": 0.369, "formation_energy_eV_per_atom": -2.147, "structure_is_from": "OQMD"}, {"formula": "K3VSe4", "space_group": "Pnma", "share_of_atoms": 0.123, "formation_energy_eV_per_atom": -1.268, "structure_is_from": "Alexandria"}, {"formula": "K2Se3", "space_group": "Cmc2_1", "share_of_atoms": 0.077, "formation_energy_eV_per_atom": -0.954, "structure_is_from": "the Materials Project"}], "energy_above_that_mixture_meV_per_atom": 12}, "structure": {"cell": {"a": 12.492, "b": 6.171, "c": 7.712, "beta": 105.68}, "sites": [["K", "2a", 0, 0, 0], ["K", "2c", 0, 0, 0.5], ["K", "4i", 0.2848, 0, 0.3324], ["V", "4i", 0.3904, 0, 0.793], ["O", "2b", 0, 0.5, 0], ["O", "8j", 0.1001, 0.2781, 0.3244], ["Se", "4i", 0.2172, 0, 0.8428]], "relaxed_in": "r²SCAN", "before_relaxation": {"source": "a calculated one, made by putting other elements into a structure from the Materials Project or the Crystallography Open Database and relaxing it with the learned potential PET-OMat", "space_group": "C2/m", "cell": {"a": 12.743, "b": 6.26, "c": 7.927, "beta": 105.88}, "sites": [["K", "2a", 0, 0, 0], ["K", "2c", 0, 0, 0.5], ["K", "4i", 0.282, 0, 0.335], ["V", "4i", 0.3918, 0, 0.7928], ["O", "2b", 0, 0.5, 0], ["O", "8j", 0.0984, 0.2759, 0.3233], ["Se", "4i", 0.2195, 0, 0.8396]]}}, "notes_on_the_results": {"notes": ["Through its 3 O and 1 Se, V shares a corner with 1 V (V–O–V 180°). That count leaves out K.", "No moments survive from a start with parallel spins.", "The band gap is indirect, from the zone-boundary point k = (0, 0, 0.5) to the zone-boundary point k = (1, 0, 0). The least direct gap lies at the zone-boundary point k = (1, 0, 0). Here k is in the reciprocal axes of the conventional cell."]}, "run_times": {"relaxation_and_ground_state": ["r²SCAN single point, 2 runs (13 atoms): 20 s (144 k-points) and 27 s (36 k-points, spin-polarised) on 4 vCPUs (Intel Xeon).", "r²SCAN relaxation (13 atoms, 36 k-points, 6 steps): 19 s on 16 vCPUs (Intel Xeon).", "r²SCAN single point with band energies (13 atoms, 36 k-points, bands at 107 k-points): 8 s on 16 vCPUs (AMD EPYC).", "r²SCAN single point with band energies, 2 runs (13 atoms, 36 k-points): 16 s (bands at 11 k-points) and 18 s (bands at 33 k-points) on 4 vCPUs (Intel Xeon).", "Together these used 13 vCPU-minutes."]}}